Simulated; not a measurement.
{"formula": "La2MgRh2", "space_group": "Immm", "property": "plasma frequency and Fermi velocity", "method": {"name": "r²SCAN", "program": "The DFT code and BoltzTraP2 26.3.1", "known_error": "In our tests on 28 metals, its plasma frequencies missed the measured ones by 13% in the median and were mostly too high, most of all in the magnets Fe and FeSn, at 1.7 and 2.6 times the measured."}, "notes": ["BoltzTraP2 interpolated the bands from 749 irreducible k-points. The sums over the Fermi surface are at 300 K, without spin–orbit coupling. The plasma frequency is Drude's, unscreened. All electrons are taken to have one mean free path λ, which isn't calculated. Correlations that make electrons heavier are left out."], "values": {"plasma_frequency_eV": 3.67, "rms_fermi_velocity_1e5_m_per_s": 4.0, "resistivity_times_mean_free_path_1e-16_ohm_m2": 16.0, "lowest_plasma_frequency_eV": 3.55, "highest_plasma_frequency_eV": 3.82, "resistivity_times_mean_free_path_along_best_axis_1e-16_ohm_m2": 13.9, "resistivity_times_mean_free_path_along_worst_axis_1e-16_ohm_m2": 17.6}, "structure": {"cell": {"a": 4.379, "b": 6.111, "c": 8.641}, "sites": [["La", "4i", 0, 0, 0.3017], ["Mg", "2b", 0, 0.5, 0.5], ["Rh", "4g", 0, 0.2596, 0]], "relaxed_in": "r²SCAN", "starting_structure": "a calculated one from the Alexandria database"}, "ground_state": {"method": "r²SCAN", "program": "dft", "energy_above_hull_meV_per_atom": 57, "magnetic_order": "none"}, "notes_on_the_results": {"notes": ["The plasma frequency is 3.82 eV along a, 3.63 along c and 3.55 along b, with a root mean square of 3.67. On their own k-mesh, these sums have 0.75 states per eV and atom at the Fermi level.", "The resistivity times λ is 13.9 × 10⁻¹⁶ Ω m² along a, 16.8 along c and 17.6 along b, with a harmonic mean of 16.0."]}, "run_times": {"this_property": ["r²SCAN single point with band energies, 2 runs (5 atoms, 576 k-points): 17 s (bands at 120 k-points) and 19 s (bands at 298 k-points) on 4 vCPUs (AMD EPYC).", "r²SCAN single point with band energies, 3 runs (5 atoms, 576 k-points): from 10 s (bands at 320 k-points) to 11 s (bands at 749 k-points) on 16 vCPUs (AMD EPYC), summing to 32 s.", "BoltzTraP2, band interpolation and Boltzmann transport, 3 runs (5 atoms, 4 bands): from 6 s (120 irreducible k-points) to 8 s (749 irreducible k-points) on 4 vCPUs (AMD EPYC), summing to 22 s.", "Together these used 12 vCPU-minutes."]}}